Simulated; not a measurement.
{"material": "amorphous Al₆₀Si₂₁B₁₉ oxynitride with 12% N", "family": "silicate glasses and oxynitrides", "design": {"base": "Al", "second": "Si", "second_percent": 21, "third": "B", "third_percent": 19, "fourth": null, "fourth_percent": 0, "nitrogen": 12}, "nominal_atomic_percent": {"Al": 23.86, "B": 7.56, "N": 7.23, "O": 53.0, "Si": 8.35}, "method": "The learned potential PET-MAD-S 1.6 cooled 6 melts of about 99 atoms (starting temperature 3700 to 4300 K) at 100 to 120 K/ps, with its pressure corrected to DFT's, to 45% of their starting temperature, and then to 300 K in a few ps. r²SCAN+rVV10 then relaxed each glass's atoms and volume at 0 K. Springs kept the hot anions from pairing. So fast a quench leaves more disorder than a real glass has, and the composition may really crystallise or unmix. VASP then calculated the cells in r²SCAN+rVV10 at one k-point, without spin. A cell counts as relaxed if no force is over 0.15 eV/Å. A learned potential proposes how the ions follow a strain or a field, and directions in which it slides are pinned. That can leave one cell's modulus a fifth too high. The moduli are Voigt's averages, an upper bound. Neighbours are counted within 1.32 times the cation's usual distance to its three nearest anions, and their means are over the cations. The mean bond length averages each kind of bond's median. The formation energy is from the elements' crystals and molecules, whose runs had their own cutoff and k-meshes, with no correction. The electrons' responses are plain r²SCAN's. The spectrum is of independent electrons on a finer mesh, with the empty bands raised by HSE06's shift. Tauc's line is fitted where α is 30,000 to 200,000 per cm, and no gap is given where it ends well below the cells' lowest transitions. The index is at 633 nm, from ε∞ in a finite field, with that spectrum's dispersion.", "check_against_measurements": {"summary": "Against measurements on dense films and bulk glasses of oxides and oxynitrides, this method's mean error, and its root-mean-square error in a change, were: density 1% low and 5% (45 cases); Young's modulus 18% low and 21% (29 cases); index 1% high and 3% (34 cases); dielectric constant κ 3% low and 37% (76 cases); Tauc gap 13% low and 23% (31 cases, and 1 with no value). Over amorphous materials of all sorts, they were 1% high and 2% for 50 bond lengths, and 1% high and 13% for 53 coordination numbers. No formation energy or thermal conductivity was compared.", "properties": {"density": {"bar": "met", "least_change_taken_as_resolved": "12%"}, "Young's modulus": {"bar": "missed, with an error in a change of 21% (23% among films), against a bar of 11% and 64% for predicting no change", "least_change_taken_as_resolved": "26%"}, "refractive index": {"bar": "missed, with an error in a change of 4.1% among films, against a bar of 3.5% and 19% for predicting no change", "least_change_taken_as_resolved": "7%"}, "dielectric constant κ": {"bar": "missed, with an error in a change of 37% (45% among films), against a bar of 15% and 90% for predicting no change", "least_change_taken_as_resolved": "57%"}, "Tauc gap": {"bar": "missed, with an error in a change of 23%, against a bar of 9% and 39% for predicting no change", "least_change_taken_as_resolved": "26%"}, "mean bond length": {"bar": "missed, with an error in a change of 2.7% among films, against a bar of 2% and 22% for predicting no change", "least_change_taken_as_resolved": "4%"}, "mean coordination number": {"bar": "missed, with an error in a change of 13% (15% among films), against a bar of 10% and 69% for predicting no change", "least_change_taken_as_resolved": "17%"}}}, "density_g_per_cm3": {"mean": 2.796, "standard_error": 0.036, "cells": 6}, "youngs_modulus_gpa": {"mean": 122.781, "standard_error": 5.398, "cells": 6}, "refractive_index": {"mean": 1.65, "standard_error": 0.011, "cells": 4}, "static_dielectric_constant": {"mean": 6.838, "standard_error": 0.293, "cells": 4}, "tauc_gap_ev": {"mean": 5.794, "standard_error": 0.169, "cells": 4}, "mean_coordination": {"mean": 4.127, "standard_error": 0.036, "cells": 6}, "mean_bond_length_angstrom": {"mean": 1.725, "standard_error": 0.004, "cells": 6}, "formation_energy_ev_per_atom": {"mean": -2.761, "standard_error": 0.008, "cells": 6}, "reuss_lower_bound_on_youngs_modulus_gpa": 110.867, "neighbours": {"Al": {"N": {"number": 0.542, "median_distance_angstrom": 1.874}, "O": {"number": 3.951, "median_distance_angstrom": 1.813}}, "B": {"N": {"number": 0.733, "median_distance_angstrom": 1.442}, "O": {"number": 2.311, "median_distance_angstrom": 1.384}}, "N": {"Al": {"number": 1.791, "median_distance_angstrom": 1.874}, "B": {"number": 0.767, "median_distance_angstrom": 1.442}, "Si": {"number": 0.814, "median_distance_angstrom": 1.712}}, "O": {"Al": {"number": 1.775, "median_distance_angstrom": 1.813}, "B": {"number": 0.329, "median_distance_angstrom": 1.384}, "Si": {"number": 0.532, "median_distance_angstrom": 1.63}}, "Si": {"N": {"number": 0.7, "median_distance_angstrom": 1.712}, "O": {"number": 3.36, "median_distance_angstrom": 1.63}}}, "spectrum": {"note": "Near and below the gap it includes the defect states that so fast a quench leaves.", "photon_energy_ev": [4.8, 5.3, 5.8, 6.3, 6.8, 7.3, 7.8, 8.3, 8.8], "epsilon_2": [0.008, 0.013, 0.045, 0.096, 0.219, 0.429, 0.73, 1.046, 1.382]}, "notes_on_the_results": {"remarks": ["HSE06's highest filled and lowest empty levels at Γ, which may be a defect's, lie 4.83, 4.89, 4.74, 4.28 eV apart in the cells. It puts the six levels on each side of the gap 1.03 eV further apart, on average, than r²SCAN does.", "Tauc's line is fitted to the cells' mean r²SCAN spectrum of independent electrons, raised by that much, where α is 30,000 to 200,000 cm⁻¹. α first reaches 10,000 cm⁻¹ at 5.95 eV and 100,000 cm⁻¹ at 7.45 eV.", "The cells' own indices are 1.625, 1.678, 1.645, 1.653, and those cells' mean density is 2.767 g/cm³."]}, "run_times": ["melt and quench on the learned potential PET-MAD-S 1.6 (with VASP's single points, to correct its pressure), 6 runs (98 to 101 atoms): 7,888 to 10,934 s each on 4 vCPUs (AMD EPYC).", "r²SCAN+rVV10 relaxation in VASP, 6 runs (98 to 101 atoms): 230 to 337 s each on 16 vCPUs (AMD EPYC, Intel Xeon).", "r²SCAN response to a field in VASP, 4 runs (98 to 101 atoms): 750 to 1,447 s each on 16 vCPUs (AMD EPYC).", "r²SCAN+rVV10 force constants in VASP, 4 runs (98 to 101 atoms): 556 to 1,083 s each on 16 vCPUs (AMD EPYC).", "r²SCAN+rVV10 elastic constants in VASP, 6 runs (98 to 101 atoms): 744 to 1,086 s each on 16 vCPUs (AMD EPYC, Intel Xeon).", "HSE06 levels in VASP, 4 runs (98 to 101 atoms): 122 to 211 s each on 16 vCPUs (AMD EPYC, Intel Xeon).", "r²SCAN optical spectrum in VASP, 4 runs (98 to 101 atoms): 415 to 794 s each on 16 vCPUs (AMD EPYC)."]}